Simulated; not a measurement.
{"formula": "Rb3NbPoSe3", "space_group": "R3m", "property": "refractive index and optical absorption", "method": {"name": "r²SCAN with spin–orbit coupling, by independent particles, with the shift that would give HSE06's gap without the coupling, and without excitons, local fields or phonons", "program": "dft", "known_error": "In our tests it missed 15 measured gaps of compounds of Tl, Pb or Bi by 0.4 eV on average, mostly too low, and eight refractive indices were 4% too high."}, "notes": ["Each transition is smeared by 0.1 eV, which limits how well an onset is placed.", "The remaining notes are on the crystal's structure and ground state.", "Nearly all the compounds of Po from which the hull is built are copies of like elements' compounds, so a missing competing phase is likelier than usual.", "Without spin–orbit coupling, the gap in r²SCAN+rVV10 of a compound of Pb, Bi or Po can be far wider than the real one, as it is in PbTe and Bi₂Te₃.", "With spin–orbit coupling a gap in r²SCAN+rVV10 is usually too narrow, so it needn't be nearer the real one than the gap without."], "caution": "Some of these results are doubtful; see the notes after them.", "values": {"refractive_index_at_long_wavelengths": 2.27, "electronic_permittivity": 5.13, "refractive_index_at_589_nm": 2.73, "refractive_index_at_589_nm_by_polarisation": {"across c": 2.62, "along c": 2.92}, "birefringence_at_long_wavelengths": 0.057, "birefringence_at_589_nm": 0.3, "abbe_number": null, "onset_of_direct_absorption_at_1_per_μm_eV": 2.04, "onset_above_band_gap_eV": 0.0, "onset_of_direct_absorption_at_10_per_μm_eV": 2.46, "direct_absorption_at_589_nm_per_μm": 2.5, "efficiency_of_an_ideal_solar_cell_0.5_μm_thick_by_direct_absorption_percent": 21.5}, "structure": {"cell": {"a": 11.22, "c": 8.206}, "sites": [["Rb", "9b", 0.1476, 0.8524, 0], ["Nb", "3a", 0, 0, 0.623], ["Po", "3a", 0, 0, 0.286], ["Se", "9b", 0.2175, 0.7825, 0.3895]], "relaxed_in": "r²SCAN+rVV10", "starting_structure": "a guess, made by putting other elements into another crystal's structure, with its cell estimated from like compounds, by learned potentials and a fit to DFT's volumes"}, "ground_state": {"method": "r²SCAN+rVV10", "program": "dft", "energy_above_hull_meV_per_atom": 52, "magnetic_order": "none"}, "notes_on_the_results": {"notes": ["Every transition is moved up by 0.47 eV, which without the coupling would make the least direct gap 2.44 eV, as in HSE06. The coupling narrows r²SCAN's least direct gap by 0.40 eV, to 1.57 eV, which the shift makes 2.04 eV. It narrows r²SCAN's band gap by 0.40 eV, and the same change turns the 2.44 eV in HSE06 into 2.04 eV.", "The polarisations' onsets lie close together: their spread, from where one reaches 1 per μm to where all do, is 0.03 eV.", "Up to 9 eV, the mean ε₂, smoothed by 0.1 eV, has 5 peaks, of which the lowest in energy and the most prominent are 3.7 at 2.7 eV, 5.3 at 3.7 eV, 5.8 at 4.2 eV and 4.7 at 5.7 eV.", "Light of 589 nm lies above the direct gap, so the index there is the real part of a complex one, which we haven't tested and which can change fast with the wavelength. The mean index rises by 0.3015 from 656 to 486 nm, for an Abbe number of 5.7, which doesn't count, since the crystal absorbs at or near those wavelengths.", "Sunlight (AM1.5G) offers 13.7 mA/cm² above the band gap of 2.04 eV, of which a film 500 nm thick on a mirror, with no reflection at its front, absorbs 13.4. With only the radiative loss of a perfect absorber with that gap, a film's efficiency would be 21.5%.", "Without the coupling, by the same functional and shift, absorption would reach 1 per μm at 2.44 eV, which is at its band gap of 2.44 eV; the index at 589 nm would be 2.55; a film's efficiency would be 13.6%."]}, "run_times": {"this_property": ["r²SCAN single point, 2 runs (8 atoms): 18 s (28 k-points) and 27 s (175 k-points) on 4 vCPUs (Intel Xeon).", "r²SCAN single point with band energies, 2 runs (8 atoms, 28 k-points): 12 s (bands at 3 k-points) and 29 s (bands at 33 k-points) on 4 vCPUs (Intel Xeon).", "HSE06 single point with band energies (8 atoms, 28 k-points, bands at 2 k-points): 53 s on 16 vCPUs (Intel Xeon).", "r²SCAN+SOC single point with band energies (8 atoms, 28 k-points, with a search for the band edges over many further k-points): 94 s on 16 vCPUs (Intel Xeon).", "r²SCAN+SOC single point with independent-particle optics (8 atoms, 4×4×4 k-mesh, 16×16×16 k-mesh for the optics, 112 empty bands): 26 min on 32 vCPUs (Intel Xeon).", "r²SCAN single point with independent-particle optics (8 atoms, 4×4×4 k-mesh, 16×16×16 k-mesh for the optics, 56 empty bands): 4.8 min on 16 vCPUs (Intel Xeon).", "r²SCAN single point with independent-particle optics (8 atoms, 4×4×4 k-mesh, 56 empty bands, k·p interpolation between the k-points): 5.2 min on 4 vCPUs (Intel Xeon).", "Together these used 16 vCPU-hours."]}}